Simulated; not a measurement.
{"series": "Films of MgCu2 (space group Fd-3m) with diffuse faces", "what_changes": "the face and the current's direction", "about": "These values are gathered from the members' own records, and the series may have further members that aren't given here. A pair of members is compared in the methods that have both. The methods disagree on it if two put it in opposite orders, each by more than any stated margin, and it's otherwise too close to tell if one is within that margin. Signs are counted likewise. A percentage is null where the mean size is within the margin. Agreement between methods doesn't show that they're right.", "quantities": [{"quantity": "the resistivity at 10 nm and 295 K, in µΩ cm", "methods_and_checks": ["Plane-wave PAW DFT, on perfect crystals, each at its functional's own 0 K lattice. Each film or square line is a flawless single crystal at 295 K, with the bulk's bands, and with walls that are assumed to scatter every electron diffusely. Grain boundaries, liners, surface states and confinement are left out, so the narrowest widths only show that model's limit. It's solved in the relaxation-time approximation, in which each state takes the transport time of the nearest patch of the Fermi surface in the bulk's full Boltzmann solution for scattering by phonons. A mean is over 192 evenly spread orientations, as for long grains in series. This model passed its lab check on elemental metals' films. With diffuse faces the main method differed from 16 measured rises in resistivity of thin single-crystal films, of 6 elemental metals and nearly all from one laboratory, by 39% on average (12 too low), where our limit for passing is 50%, and gave about half of the one magnet's. It differed from 12 less certain values by a factor of 1.5 on average. An earlier study of this model missed a stricter limit on more films. Lines are unchecked. No compound has a firm check. The indices count a conventional cell whose a, b and c are 6.96, 6.96 and 6.96 Å."], "members": [{"member": "(001), with the current along [110]", "r²SCAN": 7.66, "PBEsol": 7.63, "RPBE": 8.0}, {"member": "(001), with the current at right angles to [110]", "r²SCAN": 7.66, "PBEsol": 7.63, "RPBE": 8.0}, {"member": "(110), with the current along [1-10]", "r²SCAN": 8.31, "PBEsol": 8.25, "RPBE": 8.61}, {"member": "(110), with the current at right angles to [1-10]", "r²SCAN": 10.0, "PBEsol": 9.96, "RPBE": 10.3}, {"member": "(111), with the current along [10-1]", "r²SCAN": 7.33, "PBEsol": 7.27, "RPBE": 7.63}, {"member": "(111), with the current at right angles to [10-1]", "r²SCAN": 7.33, "PBEsol": 7.27, "RPBE": 7.63}], "agreement": {"margin": 0.08, "all methods": {"on_each_member's_sign": {"agree": 6, "disagree": 0}, "on_each_pair's_order": {"agree": 13, "disagree": 0, "too_close_to_tell": 2}}, "PBEsol against r²SCAN": {"on_each_member's_sign": {"agree": 6, "disagree": 0}, "on_each_pair's_order": {"agree": 13, "disagree": 0, "too_close_to_tell": 2}, "mean_difference": -0.0467, "mean_absolute_difference_as_percent_of_the_mean_size": 0.6, "mean_absolute_difference_in_changes_between_members_as_percent_of_their_mean_size": 1.6}, "RPBE against r²SCAN": {"on_each_member's_sign": {"agree": 6, "disagree": 0}, "on_each_pair's_order": {"agree": 13, "disagree": 0, "too_close_to_tell": 2}, "mean_difference": 0.313, "mean_absolute_difference_as_percent_of_the_mean_size": 3.9, "mean_absolute_difference_in_changes_between_members_as_percent_of_their_mean_size": 2.0}}}]}